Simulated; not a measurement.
{"series": "Al(N(CH3)2)3Br* → Al(N(CH3)2)3* + Br*, on the clean faces of conductors", "what_changes": "the face", "about": "These values are gathered from the members' own records, and the series may have further members that aren't given here. A pair of members is compared in the methods that have both. The methods disagree on it if two put it in opposite orders, each by more than any stated margin, and it's otherwise too close to tell if one is within that margin. Signs are counted likewise. A percentage is null where the mean size is within the margin. Agreement between methods doesn't show that they're right.", "quantities": [{"quantity": "the reaction's energy, in eV", "methods_and_checks": ["Plane-wave PAW DFT. rev-vdW-DF2 made the structures and vibrations, from starts that learned potentials proposed, and r²SCAN+rVV10, optB88-vdW and RPBE are single points on those structures. optB88-vdW is close kin to rev-vdW-DF2, so their agreement shows little, and RPBE has no dispersion, so it binds large fragments too weakly. A star marks what is adsorbed. Each fragment is alone in its cell on a clean face, where a film that grows is crowded and rough. Energies are electronic, with no zero-point energy unless they say so. Against 9 binding energies of H, O and small molecules on Ru, Rh and Ir, derived from measurements, the mean absolute error was 0.33 eV (29% of the mean size) in rev-vdW-DF2, 0.49 (43%) in r²SCAN+rVV10, 0.33 (29%) in optB88-vdW and 0.29 (25%) in RPBE. In rev-vdW-DF2, all of them were too strong. RPBE's error is mostly that of NH₃ and two alkanes, which it binds too weakly or not at all. In rev-vdW-DF2, 7 differences between them of over 0.2 eV (0.61 on average) were 25% off, and 100% had the right sign. So rev-vdW-DF2 missed our pass mark (0.2 eV and 25%, with differences under 50% off and 85% right in sign). Trends between faces are barely tested. No measured case had a halogen, a precursor or a large ligand, or was on Mo or a compound. In all 26 whole reactions that were checked against tabulated enthalpies (of metal halides, carbonyls and RuO₄), all four methods put the way from the gaseous precursor to the film too far uphill, by a mean 1.6 to 1.9 eV a molecule (47% to 57% of the mean size). Their spread doesn't show this error, and how it's shared among the steps is unknown."], "members": [{"member": "Al₃Sc(111)", "rev-vdW-DF2": -0.13, "r²SCAN+rVV10": -0.12, "optB88-vdW": -0.06, "RPBE": -0.44}, {"member": "Al₃Ta(110)", "rev-vdW-DF2": -0.42, "r²SCAN+rVV10": -0.43, "optB88-vdW": -0.36, "RPBE": -0.67}, {"member": "Al₃Ti(110)", "rev-vdW-DF2": -0.28, "r²SCAN+rVV10": -0.32, "optB88-vdW": -0.2, "RPBE": -0.5}, {"member": "D0₂₃-ZrAl₃(110)", "rev-vdW-DF2": -0.53, "r²SCAN+rVV10": -0.53, "optB88-vdW": -0.45, "RPBE": -0.75}, {"member": "γ-TiAl(110)", "rev-vdW-DF2": 0.0, "r²SCAN+rVV10": 0.02, "optB88-vdW": 0.08, "RPBE": -0.18}], "agreement": {"margin": 0.05, "all methods but RPBE": {"on_each_member's_sign": {"agree": 4, "disagree": 0, "too_close_to_tell": 1}, "on_each_pair's_order": {"agree": 10, "disagree": 0}}, "all methods": {"on_each_member's_sign": {"agree": 4, "disagree": 1}, "on_each_pair's_order": {"agree": 10, "disagree": 0}}, "r²SCAN+rVV10 against rev-vdW-DF2": {"on_each_member's_sign": {"agree": 4, "disagree": 0, "too_close_to_tell": 1}, "on_each_pair's_order": {"agree": 10, "disagree": 0}, "mean_difference": -0.004, "mean_absolute_difference_as_percent_of_the_mean_size": 5.9, "mean_absolute_difference_in_changes_between_members_as_percent_of_their_mean_size": 10.4}, "optB88-vdW against rev-vdW-DF2": {"on_each_member's_sign": {"agree": 4, "disagree": 0, "too_close_to_tell": 1}, "on_each_pair's_order": {"agree": 10, "disagree": 0}, "mean_difference": 0.074, "mean_absolute_difference_as_percent_of_the_mean_size": 27.2, "mean_absolute_difference_in_changes_between_members_as_percent_of_their_mean_size": 3.7}, "RPBE against rev-vdW-DF2": {"on_each_member's_sign": {"agree": 4, "disagree": 0, "too_close_to_tell": 1}, "on_each_pair's_order": {"agree": 10, "disagree": 0}, "mean_difference": -0.236, "mean_absolute_difference_as_percent_of_the_mean_size": 86.8, "mean_absolute_difference_in_changes_between_members_as_percent_of_their_mean_size": 21.5}}}, {"quantity": "the barrier, as the rise from the reactants to the highest of them, the top and the products, in eV", "methods_and_checks": ["Plane-wave PAW DFT. rev-vdW-DF2 made the structures and vibrations, from starts that learned potentials proposed, and r²SCAN+rVV10, optB88-vdW and RPBE are single points on those structures. optB88-vdW is close kin to rev-vdW-DF2, so their agreement shows little, and RPBE has no dispersion, so it binds large fragments too weakly. A star marks what is adsorbed. Each fragment is alone in its cell on a clean face, where a film that grows is crowded and rough. Energies are electronic, with no zero-point energy unless they say so. Against 15 barriers of small molecules on Ru, Rh, Ir and NiAl, derived from measurements (three are those of functionals that match molecular beams, one of them RPBE), the mean absolute error was 0.41 eV (46% of the mean size) in rev-vdW-DF2, 0.50 (55%) in r²SCAN+rVV10, 0.35 (39%) in optB88-vdW and 0.16 (18%) in RPBE. On average rev-vdW-DF2 put the 7 from the gas 0.56 eV (77%) too low, the 5 splittings on the surface 0.29 eV (31%) too low and the 3 recombinations 0.28 eV (22%) too high. In rev-vdW-DF2, 29 differences between them of over 0.2 eV (0.87 on average) were 58% off, and 86% had the right sign. So rev-vdW-DF2 missed our pass mark (0.2 eV and 25%, with differences under 50% off and 85% right in sign). RPBE met it. Trends between faces are barely tested. No measured case had a halogen, a precursor or a large ligand, or was on Mo or a silicide. In all 26 whole reactions that were checked against tabulated enthalpies (of metal halides, carbonyls and RuO₄), all four methods put the way from the gaseous precursor to the film too far uphill, by a mean 1.6 to 1.9 eV a molecule (47% to 57% of the mean size). Their spread doesn't show this error, and how it's shared among the steps is unknown."], "members": [{"member": "Al₃Sc(111)", "rev-vdW-DF2": 0.56, "r²SCAN+rVV10": 0.59, "optB88-vdW": 0.62, "RPBE": 0.31}, {"member": "Al₃Ta(110)", "rev-vdW-DF2": 0.67, "r²SCAN+rVV10": 0.72, "optB88-vdW": 0.67, "RPBE": 0.43}, {"member": "Al₃Ti(110)", "rev-vdW-DF2": 0.76, "r²SCAN+rVV10": 0.81, "optB88-vdW": 0.77, "RPBE": 0.51}, {"member": "D0₂₃-ZrAl₃(110)", "rev-vdW-DF2": 0.64, "r²SCAN+rVV10": 0.68, "optB88-vdW": 0.64, "RPBE": 0.38}, {"member": "γ-TiAl(110)", "rev-vdW-DF2": 0.91, "r²SCAN+rVV10": 0.97, "optB88-vdW": 0.92, "RPBE": 0.68}], "agreement": {"margin": 0.05, "all methods but RPBE": {"on_each_member's_sign": {"agree": 5, "disagree": 0}, "on_each_pair's_order": {"agree": 7, "disagree": 0, "too_close_to_tell": 3}}, "all methods": {"on_each_member's_sign": {"agree": 5, "disagree": 0}, "on_each_pair's_order": {"agree": 7, "disagree": 0, "too_close_to_tell": 3}}, "r²SCAN+rVV10 against rev-vdW-DF2": {"on_each_member's_sign": {"agree": 5, "disagree": 0}, "on_each_pair's_order": {"agree": 9, "disagree": 0, "too_close_to_tell": 1}, "mean_difference": 0.046, "mean_absolute_difference_as_percent_of_the_mean_size": 6.5, "mean_absolute_difference_in_changes_between_members_as_percent_of_their_mean_size": 8.5}, "optB88-vdW against rev-vdW-DF2": {"on_each_member's_sign": {"agree": 5, "disagree": 0}, "on_each_pair's_order": {"agree": 7, "disagree": 0, "too_close_to_tell": 3}, "mean_difference": 0.016, "mean_absolute_difference_as_percent_of_the_mean_size": 2.3, "mean_absolute_difference_in_changes_between_members_as_percent_of_their_mean_size": 15.9}, "RPBE against rev-vdW-DF2": {"on_each_member's_sign": {"agree": 5, "disagree": 0}, "on_each_pair's_order": {"agree": 9, "disagree": 0, "too_close_to_tell": 1}, "mean_difference": -0.246, "mean_absolute_difference_as_percent_of_the_mean_size": 34.7, "mean_absolute_difference_in_changes_between_members_as_percent_of_their_mean_size": 8.5}}}]}